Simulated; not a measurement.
{"formula": "K6ZnS4", "space_group": "P6_3mc", "property": "relaxed structure and formation energy", "method": {"name": "r²SCAN+rVV10", "program": "dft"}, "notes": ["A learned potential took the relaxation's first steps, and DFT finished it. No distortion of lower symmetry was looked for, except any that an order of spins or orbitals brings, so the crystal may be unstable against one.", "The hull is built from a list of measured and predicted phases of these elements, in the same method. Most of those were relaxed by a learned potential and then loosely by DFT, which in a few left the potential's cell as it was.", "A label such as K1 counts that element's sites, in the structure's order.", "The formation energy is relative to bcc K, hcp Zn and orthorhombic S₈.", "Our list of phases has no other structure of this formula, so none was compared.", "The relaxed crystal is itself among the listed phases, one from the Materials Project.", "The gap in r²SCAN+rVV10 is typically 20 to 30% too narrow, by our tests."], "structure": {"cell": {"a": 9.741, "c": 7.548}, "sites": [["K", "6c", 0.1471, 0.8529, 0], ["K", "6c", 0.4731, 0.5269, 0.3189], ["Zn", "2b", "1/3", "2/3", 0.7032], ["S", "2b", "1/3", "2/3", 0.0221], ["S", "6c", 0.1977, 0.8023, 0.6048]], "relaxed_in": "r²SCAN+rVV10", "before_relaxation": {"source": "a calculated one from the Materials Project", "space_group": "P6_3mc", "cell": {"a": 9.793, "c": 7.635}, "sites": [["K", "6c", 0.1471, 0.8529, 0], ["K", "6c", 0.4721, 0.5279, 0.3209], ["Zn", "2b", "1/3", "2/3", 0.7062], ["S", "2b", "1/3", "2/3", 0.0226], ["S", "6c", 0.1979, 0.8021, 0.6079]]}}, "values": {"formation_energy_eV_per_atom": -1.294, "energy_above_hull_meV_per_atom": 0, "cohesive_energy_eV_per_atom": 3.07, "band_gap_eV": 2.28, "gap_is_direct": true, "least_direct_gap_eV": 2.28, "density_g_per_cm3": 2.29, "volume_Å3_per_atom": 28.19, "magnetic_order": "none", "dimensions_of_bonding": 3, "is_polar": true, "nearest_neighbours_Å": {"Zn–S": 2.41, "K–S": 3.1}, "neighbours": {"K1": "4 S (3 at 3.10 and 1 at 3.15 Å) [KS₄, with angles of 77, 104, 108 and 137°]", "K2": "6 S at 3.17 to 3.61 Å, 1 Zn at 3.38 Å and 2 K at 3.49 Å [KS₆ octahedron, uneven bonds, angles 68 to 102°]", "Zn": "4 S at 2.41 Å [ZnS₄ tetrahedron]", "S1": "1 Zn at 2.41 Å and 9 K (3 at 3.15, 3 at 3.25 and 3 at 3.61 Å)", "S2": "1 Zn at 2.41 Å and 7 K (3 at 3.10, 2 at 3.17 and 2 at 3.32 Å)"}, "lowest_mixture_of_other_formulas": [{"formula": "K2S", "space_group": "Fm-3m", "share_of_atoms": 0.545, "formation_energy_eV_per_atom": -1.27, "structure_is_from": "the Materials Project"}, {"formula": "K2ZnS2", "space_group": "Ibam", "share_of_atoms": 0.455, "formation_energy_eV_per_atom": -1.273, "structure_is_from": "the Materials Project"}], "energy_above_that_mixture_meV_per_atom": -23}, "notes_on_the_results": {"notes": ["No moments survive from a start with parallel spins.", "The band gap is direct, at Γ."], "on_the_method": {"known_error": "On compounds with a large volume per atom in our tests, it missed measured formation enthalpies by 0.06 eV per atom and volumes by 1.7% on average. Its competing phases and elements may have used any of our builds. Put on one zero, their energies agreed within 0.13 meV per atom in nine of ten, but about one magnetic run in fifty ended in another state."}}, "run_times": {"relaxation_and_ground_state": ["The learned potential PET-MAD, first guess at the structure, which DFT may not use (22 atoms): 13 s on 4 vCPUs (Intel Xeon).", "r²SCAN+rVV10 single point (22 atoms, 3×3×3 k-mesh, spin-polarised): 48 s on 4 vCPUs (Intel Xeon).", "r²SCAN+rVV10 single point (22 atoms, 80 k-points): 5 s on 16 vCPUs (AMD EPYC).", "r²SCAN+rVV10 relaxation (22 atoms, 3×3×3 k-mesh, 5 steps): 9 s on 16 vCPUs (AMD EPYC).", "r²SCAN+rVV10 single point with band energies (22 atoms, 3×3×3 k-mesh, bands at 40 k-points): 12 s on 16 vCPUs (AMD EPYC).", "r²SCAN+rVV10 single point with band energies (22 atoms, 3×3×3 k-mesh, bands at 4 k-points): 30 s on 4 vCPUs (Intel Xeon).", "Together these used 13 vCPU-minutes."]}}